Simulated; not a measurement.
{"formula": "Zn2GeSiN4", "space_group": "P2_1", "property": "point defect", "of": {"defect": "interstitial H"}, "method": {"name": "r²SCAN supercell at one k-point, searched from several starting structures in PBEsol, corrected for its size, and set against HSE06's band edges", "program": "VASP 6.6.1, with our DFT code for the band edges and the permittivity, and pydefect 0.10.1 for the correction", "known_error": "Hydrogen's levels were 0.07 eV from measured ones on average in eight semiconductors, though in wide gaps it came out deep where a shallow state is also seen; formation energies were 0.5 eV off for Schottky and Frenkel pairs, nearly all in halides, and a like calculation of neutral oxygen vacancies was 0.8 eV off."}, "notes": ["Charges from +1 to −1 were calculated, in a supercell of 64 atoms whose images lie 9.7 Å apart. There, at one mean-value k-point, away from Γ, VASP relaxed eleven defect structures with PBEsol, and then, with r²SCAN, the best at each charge that the defect held. A relaxation stops, often at its first step in the second functional, once it is predicted to gain under 4 meV more in the first or 8 meV in the second, and that gain is counted. One that runs out of steps may have up to 50 meV left. The size correction (after Kumagai and Oba) uses a static permittivity of 9.3 to 10.1 by axis.", "Only its likeliest places were calculated, so a lower one may have been missed. Only the nearest neighbours are listed, so longer bonds may be left out. HSE06 often makes so wide a gap too narrow, by a few tenths of an eV or, in the widest, by over 2 eV, so levels may lie further from one edge or both than is given, and one just inside the true gap may be missed. The edges' error also passes into the formation energies of charged states, and of those with a shallow or localised carrier.", "The remaining notes are on the crystal's structure and ground state.", "The gap in r²SCAN is typically 20 to 30% too narrow, by our tests."], "structure": {"cell": {"a": 5.343, "b": 5.098, "c": 6.342, "beta": 90.25}, "sites": [["Zn", "2a", 0.0787, 0, 0.3721], ["Zn", "2a", 0.4106, 0.5009, 0.8788], ["Ge", "2a", 0.4245, 0.503, 0.3704], ["Si", "2a", 0.0742, -0.0011, 0.8786], ["N", "2a", 0.0573, 0.3423, 0.9035], ["N", "2a", 0.091, 0.4007, 0.3482], ["N", "2a", 0.3864, 0.8991, 0.8603], ["N", "2a", 0.4361, 0.8653, 0.3879]], "relaxed_in": "r²SCAN", "starting_structure": "a calculated one from the Materials Project"}, "values": {"host_band_gap_eV": 4.16, "stable_charges": [1, -1], "transition_levels": [{"charges": "+1/-1", "above_valence_band_eV": 3.34, "below_conduction_band_eV": 0.82}], "formation_energy_with_fermi_level_at_valence_band_top_eV": {"+1": -0.58, "-1": 6.1}, "formation_energy_with_fermi_level_in_mid_gap_eV": 1.5, "growth_for_these_energies": {"favours_the_defect": "most", "chemical_potentials_from_elements_at_0_K_eV": {"H": -0.71}, "in_equilibrium_with": ["H₂ gas at 1000 K and 1 bar"]}}, "ground_state": {"method": "r²SCAN", "program": "our DFT code", "energy_above_hull_meV_per_atom": 6, "magnetic_order": "none"}, "notes_on_the_results": {"notes": ["Aligned by the mean electrostatic potential, HSE06's valence-band top lies 0.68 eV below r²SCAN's, and its conduction-band bottom 0.26 eV above r²SCAN's, whose gap is 3.22 eV with the supercell's settings. Unless it is said below, a deep level stays put while those edges move, so its depth changes by that edge's shift.", "The level (+1/−1) takes more than one electron at once (negative U), and there the charge 0 lies 0.78 eV higher by a hydrogen-like estimate.", "At a charge of +1, it has 1 N at 1.04 Å. At a charge of −1, it has 1 Ge at 1.70 Å, 1 Zn at 1.82 Å and 1 Si at 1.83 Å.", "H₂ is taken as no richer than at 1000 K and 1 bar, and all else is at 0 K. With the Fermi level less than 0.58 eV above the valence-band top its energy is below zero, so it would form until it had pushed the Fermi level back."]}, "run_times": {"this_property": ["Our DFT code, r²SCAN single point (16 atoms, 54 k-points): 17 s on 4 vCPUs (Intel Xeon Platinum 8259CL).", "Our DFT code, HSE06 single point with band energies (16 atoms, 36 k-points, bands at 3 k-points): 67 s on 16 vCPUs (Intel Xeon).", "Our DFT code, r²SCAN single point with band energies (16 atoms, 108 k-points, bands at 4 k-points): 25 s on 4 vCPUs (Intel Xeon 6975P-C).", "Our DFT code, r²SCAN DFPT Γ-point phonons, permittivity and Born charges with their ground state (16 atoms, 54 k-points, further k-points of its own for the field's response): 1.7 min on 4 vCPUs (Intel Xeon 6975P-C).", "pydefect, finite-size charge corrections, 11 runs: 2 to 3 s each on 4 vCPUs (AMD EPYC), summing to 23 s.", "Its runs, timed or not, include those on the perfect crystal, and any on an element, but not those behind its hull of competing phases."]}}